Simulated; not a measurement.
{"formula": "ZnF2", "space_group": "P4_2/mnm", "property": "the optical frequencies, with the atoms that move in each", "method": {"name": "lattice dynamics at Γ, starting from the crystal as relaxed in r²SCAN0", "program": "our DFT code", "run_in": "r²SCAN0", "as_run": ["Our DFT code calculated the vibrations at Γ by perturbation theory in r²SCAN0, for the relaxed crystal."], "in_general": "The harmonic frequencies at the zone centre of the primitive cell are calculated in the ground state's own method and magnetic order, for a metal or an insulator. They leave out the longitudinal shift, anharmonicity and the rest of the zone, so they can't show that a crystal is stable. Against 15 or more crystals' measurements, r²SCAN's and HSE06's highest frequency was typically 2 or 3% off, more if soft. Our DFT code gives the force constants, or VASP the forces on displaced atoms, from which our own scripts take them. The scripts impose the crystal's symmetry and the acoustic sum rule, and find the modes."}, "notes": ["Our DFT code calculated the vibrations at Γ by perturbation theory in r²SCAN0, for the relaxed crystal."], "values": {"lowest_optical_vibration_at_Γ_in_cm⁻¹": 66, "highest_vibration_at_Γ_without_the_longitudinal_shift_in_cm⁻¹": 538}, "structure": {"cell": {"a": 4.677, "c": 3.11}, "sites": [["Zn", "2a", 0, 0, 0], ["F", "4f", 0.3033, 0.3033, 0]], "relaxed_in": "r²SCAN0", "starting_structure": "a measured one from the Crystallography Open Database"}, "notes_on_the_results": {"notes": ["Optical vibrations at Γ in cm⁻¹, each with the element that has the largest share of its kinetic energy: 66 (100% F), 124 (84% Zn), 176 (×2, 72% F), 253 (×2, 97% Zn), 257 (×2, 100% F), 264 (100% F), 305 (63% F), 358 (100% F), 369 (84% F), 398 (×2, 88% F), 538 (100% F). In a polar crystal these are the transverse frequencies.", "Each element's frequency in cm⁻¹, if one of its atoms moved in every primitive cell, all in step, with the other atoms held, as a root mean square over sites and directions: Zn 203 and F 307. That leaves out the forces between an atom and its own copies, the nearest 3.1 Å away, so an atom that moved alone could be far faster. The root mean square of all the frequencies at Γ, with the three acoustic ones as zero, is 277 cm⁻¹."]}, "run_times": {"this_calculation": ["Our DFT code, r²SCAN0 DFPT Γ-point phonons with their ground state (6 atoms, 128 k-points): 86 s on 16 vCPUs (AMD EPYC)."]}}